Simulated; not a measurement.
{"property": "capture of carriers at a defect's level", "host": "monoclinic HfO₂", "formula": "HfO2", "space_group": "P2_1/c", "defect": "In on a site of Hf next to Sn on a site of Hf", "symbol": "In_Hf–Sn_Hf", "level": "(-2/-3)", "series": ["Capture at the levels of In_Hf–Sn_Hf in monoclinic HfO₂", "Capture at the (-2/-3) level of In_Hf in monoclinic HfO₂, alone and with a neighbouring defect", "Capture at the (-2/-3) level of Sn_Hf in monoclinic HfO₂, alone and with a neighbouring defect"], "method": "Every value is calculated by DFT, and not measured, in our plane-wave PAW DFT code. Each is under its method's name: the screened hybrid HSE06; DD-r²SCAN, which is r²SCAN with a share of 1/ε∞ = 0.22 of unscreened exact exchange; the middle-range hybrid HISS; or plain r²SCAN, whose gap is too narrow. The cell has 144 sites, on r²SCAN's lattice, with one mean-value k-point and smooth cutoffs centred on 510 eV (HSE06 and HISS) and 540 eV (DD-r²SCAN and r²SCAN). Each charge's start came from a search of many sites, shapes and spins in r²SCAN and HSE06, on an earlier build. HSE06 relaxed those starts. To find two states that a downhill path joins, one charge's structure is then given the other charge and relaxed. Each method relaxed both states at those spins, and followed each along the line through the minima, with closed shells kept unpolarised. Lower electronic states were searched for at both minima's structures, and not at the other points. The points take a looser SCF tolerance than the default, which moved a test's energy by under 0.2 meV. Where the carrier leaves its orbital on the defect, the difference of the two curves is extended as a straight line. Levels have Kumagai and Oba's correction (Phys. Rev. B 89, 195205), and count from that method's own band edges. The ions beyond the cell are added, as a second vibration that a point charge displaces, to the relaxation energies, Huang–Rhys factors, light, barriers and cross-sections. Cross-sections follow Alkauskas, Yan and Van de Walle (Phys. Rev. B 90, 075202), on each method's anharmonic curves. All take HSE06's electron–phonon coupling with the bands within 26 meV of the edge, uncorrected for the cell's charge, and a point charge's Sommerfeld factor at HSE06's harmonic mean mass. That analysis is by our own code. There is no spin–orbit coupling, dispersion term, vibrational entropy or narrowing of the gap by vibrations.", "lab_check": {"result": "This kind missed most of the marks that were set before it was compared with measurements. Only its levels passed. The figures are HSE06's, mostly for Si, Ge and GaN, and no gate oxide or silicon nitride was checked.", "levels": "Passed in HSE06 and DD-r²SCAN, and missed in the other two. 55 of 57 were found, and missed by 0.13 eV on average (10% of the gap), and by up to 0.67. DD-r²SCAN's missed by 0.13, HISS's by 0.18 and r²SCAN's by 0.28. Differences within a host missed by 0.14 eV, which is 90% of their mean size, though those over 0.2 eV had the right sign in 93% of pairs. The only three in oxides (Ga₂O₃ and ZnO) were all about 0.4 eV too shallow (34 to 71% of their depth). HSE06's gaps of GaN and AlN are 8% too narrow, and the other hybrids' 5 to 16% too wide. Oxides' gaps may be further off.", "relaxation_energies": "Missed. 20 were too large by 0.17 eV on average (53% of the measured mean), as an offset and not a factor, and the other hybrids' were larger still. In GaN about 0.07 eV of that comes from how the measured ones are defined. Changes within a host were good to 28%, and those over 0.1 eV had the right sign in 96% of pairs. Ten phonon energies were 37% too low, largely as they leave out the ions beyond the cell.", "light": "Missed. All 16 energies were too low, by 0.45 eV on average (17%; DD-r²SCAN's missed by 12% and HISS's by 11%) and by up to 1.3 in ZnO, though changes over 0.2 eV within a host all had the right sign. Ten widths in GaN were within 11% on average, but their order was unreliable.", "cross_sections": "Missed badly. 30 of 44 got a value. The 16 that release under three times their relaxation energy were off by a median factor of 10, and by up to 10⁵. The other 14 were off by a median factor of about 6,000, and by up to 10¹⁰ or more, nearly all too low, as were all 7 at attractive centres.", "barriers": "Missed. The cross-sections' own had a value for only 11, which missed by 0.02 eV on average, or as much as their size. Of the 16 classical barriers on the curves, 8 were under 0.1 eV, and the rest were 0.12 to 2.3 eV. So a high barrier or a small cross-section here doesn't show that the real capture is slow."}, "known_error": "A random sample, of 69 levels of 25 defects, was repeated in HSE06 in a cell about twice as large, at one k-point. In gaps over 2 eV the levels moved by 0.3% of the gap on average, the relaxation energies by 1.5% of their mean and the barriers by 5% of theirs. In narrower gaps those were 1.3%, 7% and 27%, the last mostly in a few cases. Cross-sections typically moved under twofold, but at worst by over 10⁵ (in Ge). By the later, fuller set of those repeats, about one in nine distances between the minima, and one in seven Huang–Rhys factors, moved by 10% or more. Searching 26 crossings in all coordinates changed their barriers by about 20% of their mean, and lowered 5 by over 0.1 eV. In a small cell, VASP's HSE06 repeated 172 sums of the two relaxation energies to 0.3% of their mean in the wider gaps, and to 0.5% in the narrower. In one more it ended in another electronic state, and was 55% higher. A barrier that rests on an extended curve is rough. Searching 61 defects again, with three times the random moves, found a lower state at 7 of their 183 stable charges (4%).", "definitions": "Q is the mass-weighted distance along the straight line from the higher charge's minimum (x = 0) to the lower's (x = 1). A charge's relaxation energy is its energy at the other's structure above its own minimum. Its phonon energy is from the cell's curvature along Q about that minimum, and its Huang–Rhys factor counts the phonons in its relaxation. A barrier on the curves is the least classical energy at which the two states meet, with the carrier at its band's edge. Tunnelling or a crossing off the line can make a real activation energy far lower, and a repulsive centre's field adds to it. Marcus's is (released − λ)²/4λ, for the mean relaxation energy λ, where the two are within twofold. A capture is inverted if it releases more than the final charge's relaxation energy. Light's energies are vertical ones, between the level and that band's edge. They're given where they lie in the gap and both charges keep the carrier on the defect, and don't show that it glows. A width is at half height, for a Gaussian. It takes one vibration along the line for all those in the cell, and so is narrower than they would give wherever soft and stiff ones both take part. A cross-section is for direct capture by many phonons alone, into one final structure, and is the coefficient over √(3kT/m), with the density-of-states mass. It leaves out capture through excited or hydrogen-like states, other vibrations, Auger capture and light, so a real one can be far larger. The carrier is taken to be in its band, though many oxides trap holes by themselves. A host's atom between the sites, with an empty site beside it, has sometimes just swung aside by about 1 Å, with its bonds whole. A small v is a vacancy.", "notes_with_values_in_HSE06_unless_they_name_another_method": ["In this host HSE06 traps a hole with no defect, about 0.11 eV from its band's edge. So a defect binds one only by as much as its level is deeper than that.", "Some of these results are doubtful; see the notes after them."], "band_gap_eV": {"HSE06": 5.72, "DD-r²SCAN": 6.58, "HISS": 6.58, "r²SCAN": 4.59}, "level_above_valence_band_eV": {"HSE06": 4.45, "DD-r²SCAN": 4.99, "HISS": 5.14, "r²SCAN": 3.74}, "distance_between_the_minima_u½Å": {"HSE06": 2.37, "DD-r²SCAN": 2.54, "HISS": 2.46, "r²SCAN": 2.45}, "longest_move_of_an_atom_Å": {"HSE06": 0.22, "DD-r²SCAN": 0.24, "HISS": 0.22, "r²SCAN": 0.24}, "part_of_each_relaxation_energy_from_ions_beyond_the_cell_eV": 0.28, "states": [{"charge": -2, "net_spin_μB": 1, "structure_in_HSE06": "One In lies on a 7-fold site of Hf, with 7 O at 2.07 to 2.49 Å. One Sn lies on a 7-fold site of Hf, with 7 O at 2.03 to 2.55 Å. Those two atoms are 3.82 Å apart.", "relaxation_energy_eV": {"HSE06": 1.19, "DD-r²SCAN": 1.25, "HISS": 1.3, "r²SCAN": 1.12}, "phonon_energy_meV": {"HSE06": 38, "DD-r²SCAN": 37, "HISS": 39, "r²SCAN": 35}, "Huang_Rhys_factor": {"HSE06": 27.0, "DD-r²SCAN": 30.0, "HISS": 30.0, "r²SCAN": 27.0}}, {"charge": -3, "net_spin_μB": 0, "structure_in_HSE06": "One In lies on a 7-fold site of Hf, with 7 O at 2.05 to 2.61 Å. One Sn lies on a 7-fold site of Hf, with 7 O at 2.10 to 2.66 Å. Those two atoms are 3.76 Å apart.", "relaxation_energy_eV": {"HSE06": 1.12, "DD-r²SCAN": 1.19, "HISS": 1.25, "r²SCAN": 1.0}, "phonon_energy_meV": {"HSE06": 36, "DD-r²SCAN": 35, "HISS": 37, "r²SCAN": 33}, "Huang_Rhys_factor": {"HSE06": 27.0, "DD-r²SCAN": 30.0, "HISS": 30.0, "r²SCAN": 25.0}}], "electron_capture": {"reaction": "In_Hf–Sn_Hf(-2) + e⁻ → In_Hf–Sn_Hf(-3)", "centre": "repulsive", "energy_released_eV": {"HSE06": 1.27, "DD-r²SCAN": 1.59, "HISS": 1.43, "r²SCAN": 0.85}, "barrier_on_the_curves_eV": {"HSE06": 0.01, "DD-r²SCAN": 0.05, "HISS": 0.01, "r²SCAN": 0.01}, "Marcus's_barrier_eV": {"HSE06": 0.0, "DD-r²SCAN": 0.03, "HISS": 0.0, "r²SCAN": 0.01}, "emitted_light_eV": {"HSE06": 0.15, "DD-r²SCAN": 0.41, "HISS": 0.18}, "absorbed_light_that_frees_the_carrier_eV": {"HSE06": 2.46, "DD-r²SCAN": 2.84, "HISS": 2.74, "r²SCAN": 1.97}, "direct_multiphonon_cross_section_at_300_K_cm²": {"HSE06": 5.2e-18, "DD-r²SCAN": 2.3e-18, "HISS": 5.1e-18, "r²SCAN": 5e-18}, "its_range_among_the_hybrids_in_decades": 0.4, "in_HSE06": {"coupling_eV_per_u½Å": 0.048, "coupling_taken_at": "In_Hf–Sn_Hf(-3)", "Sommerfeld_factor_at_300_K": 0.00016, "coefficient_at_300_K_cm³_per_s": 4.9e-11, "cross_section_cm²": {"150 K": 3.8e-19, "450 K": 1.6e-17}, "its_activation_energy_near_300_K_eV": 0.08}}, "hole_capture": {"reaction": "In_Hf–Sn_Hf(-3) + h⁺ → In_Hf–Sn_Hf(-2)", "centre": "attractive", "energy_released_eV": {"HSE06": 4.45, "DD-r²SCAN": 4.99, "HISS": 5.14, "r²SCAN": 3.74}, "barrier_on_the_curves_eV": {"HSE06": "over 2.5", "DD-r²SCAN": "over 2.5", "HISS": "over 2.5"}, "Marcus's_barrier_eV": {"HSE06": 2.35, "DD-r²SCAN": "over 2.5", "HISS": "over 2.5", "r²SCAN": 1.69}, "emitted_light_eV": {"HSE06": 3.26, "DD-r²SCAN": 3.74, "HISS": 3.84, "r²SCAN": 2.62}, "its_width_at_0_K_eV": {"HSE06": 0.55, "DD-r²SCAN": 0.56, "HISS": 0.57, "r²SCAN": 0.53}, "absorbed_light_that_frees_the_carrier_eV": {"HSE06": 5.57, "DD-r²SCAN": 6.17, "HISS": 6.39}, "doubts_on_the_cross_section": "In HSE06 the capture releases over three times its relaxation energy, where one vibration gives far too little, and other routes usually take over. An attractive centre often captures much faster through its hydrogen-like states.", "direct_multiphonon_cross_section_at_300_K_cm²": {"HSE06": "under 1e-24", "DD-r²SCAN": "under 1e-24", "HISS": "under 1e-24", "r²SCAN": "under 1e-24"}, "in_HSE06": {"coupling_eV_per_u½Å": 0.0047, "coupling_taken_at": "In_Hf–Sn_Hf(-2)", "Sommerfeld_factor_at_300_K": 45.0}}, "agreement_between_methods": {"the_level_lies": {"in the gap's upper half": "HSE06, DD-r²SCAN, HISS and r²SCAN"}, "the_lower_barrier_on_the_curves_is": {"the electron's": "HSE06, DD-r²SCAN, HISS and r²SCAN"}, "the_electron's_capture_is": {"inverted": "HSE06, DD-r²SCAN and HISS", "not inverted": "r²SCAN"}, "the_hole's_capture_is": {"inverted": "HSE06, DD-r²SCAN, HISS and r²SCAN"}, "range_of_λ_among_the_hybrids_as_percent_of_its_mean": 10}, "atoms_in_HSE06": {"orbital_that_takes_the_carrier": "By Löwdin's projections at x = 0.5 and one k-point, which can make like atoms differ, it has 50% on Sn1 (mostly s), 6% on O9 (mostly p) and 6% on O1 (mostly p), and 3% on the half of the atoms that is furthest from the defect.", "bonds_and_near_distances_that_change_most_Å_from_-2_to_-3": ["O11–Sn1 2.414 → 2.627", "O10–Sn1 2.367 → 2.571", "O9–Sn1 2.319 → 2.503", "O12–In1 2.491 → 2.614", "O13–Sn1 2.549 → 2.657", "O4–Sn1 2.147 → 2.239"], "columns": "atom | place at x = 0, in Å from the defect's middle | move to x = 1, in Å | moments at x = 0 and 1, in μB | Bader charges likewise", "nearest_atoms": ["In1 | -1.37 -1.31 0.26 | 0.00 -0.02 0.01 | 0.00 0.00 | 2.04 2.03", "Sn1 | 1.37 1.31 -0.26 | -0.08 -0.02 0.04 | 0.41 0.00 | 2.08 1.53", "O1 | -0.38 0.32 -0.54 | -0.21 0.07 0.02 | 0.06 0.00 | -1.33 -1.34", "O2 | 0.34 2.95 0.52 | -0.01 0.10 0.00 | 0.06 0.00 | -1.35 -1.36", "O3 | 0.43 -2.33 0.53 | 0.03 0.03 -0.01 | 0.00 0.00 | -1.35 -1.35", "O4 | 0.74 2.03 -2.18 | -0.03 0.01 -0.06 | 0.04 0.00 | -1.36 -1.36", "O5 | -2.07 -2.71 -1.23 | 0.00 0.01 -0.01 | 0.00 0.00 | -1.39 -1.39", "O6 | -0.61 -0.57 2.21 | 0.01 -0.01 0.01 | 0.00 0.00 | -1.35 -1.36", "O7 | -2.51 -2.84 1.44 | 0.00 0.00 -0.01 | 0.00 0.00 | -1.39 -1.39", "O8 | -3.00 -0.10 1.23 | -0.01 0.00 0.00 | 0.00 0.00 | -1.40 -1.40", "O9 | 2.23 -0.18 1.30 | 0.10 -0.11 0.13 | 0.08 0.00 | -1.39 -1.39", "O10 | 2.66 -0.27 -1.45 | 0.12 -0.09 -0.05 | 0.05 0.00 | -1.39 -1.39", "O11 | 3.17 2.54 -1.28 | 0.09 0.06 -0.07 | 0.05 0.00 | -1.40 -1.40", "O12 | -2.64 -0.12 -1.53 | -0.10 0.02 -0.06 | 0.01 0.00 | -1.39 -1.39", "O13 | 2.73 2.50 1.54 | 0.04 0.04 0.06 | 0.04 0.00 | -1.39 -1.40"]}, "curves_in_HSE06": {"columns": "x | Q in u½Å | the cell's energy in eV above its own minimum, of In_Hf–Sn_Hf(-2) | of In_Hf–Sn_Hf(-3). Brackets mark a point that the curve leaves out, as one charge's electrons are changing their state there or before it, and a dash one that wasn't obtained.", "points": ["-2.09 | -4.97 | 3.435 | –", "-1.26 | -3.00 | 1.275 | (2.966)", "-0.38 | -0.91 | 0.142 | 1.511", "0.00 | 0.00 | 0.000 | 0.836", "0.25 | 0.59 | 0.059 | 0.480", "0.50 | 1.19 | 0.234 | 0.215", "0.75 | 1.78 | 0.518 | 0.054", "1.00 | 2.37 | 0.904 | 0.000", "1.40 | 3.33 | 1.719 | 0.138", "1.84 | 4.38 | 2.846 | 0.591", "2.31 | 5.49 | 4.256 | 1.387", "2.82 | 6.69 | 5.968 | 2.583"]}, "host_crystal": {"primitive_cell_Å": ["5.1136 0.0000 -0.0068", "0.0000 5.1816 0.0000", "-0.8647 0.0000 5.2237"], "supercell_matrix": [[-1, 2, -1], [1, 2, 1], [2, -1, -1]], "nearest_image_Å": 12.4, "means_over_directions_in_r²SCAN": {"optical_permittivity": 4.55, "static_permittivity": 17.6, "mean_longitudinal_optical_phonon_meV": 83}, "masses_of_one_band_and_valley_in_HSE06": {"electron": {"density_of_states": 1.6, "harmonic_mean": 1.3}, "hole": {"density_of_states": 3.1, "harmonic_mean": 2.7}}}, "notes_on_the_results": {"notes_with_values_in_HSE06_unless_they_name_another_method": ["In_Hf–Sn_Hf(-2) is never the lowest charge (a negative U), by at least 0.26 eV: -1 and -3 are equal at 4.71 eV from the valence band's edge.", "In the search for starts this pair at -2 and -3 lay above its separated parts at every Fermi level, so there it isn't bound, and would last only while they can't move."]}, "run_times": ["HSE06 relaxation and search for lower electronic states in our DFT code, 3 runs (144 atoms): 31 to 37 s each on one H100.", "HSE06 in our DFT code: both charges' relaxations, the points of both curves, and the searches for lower electronic states (144 atoms): 228 s on one H100.", "HSE06 relaxation of the perfect supercell, and band edges in the primitive cell, in our DFT code (144 atoms): 19 s on one H200.", "HSE06 electron–phonon couplings with the band edges in our DFT code (144 atoms): 157 s on one H100.", "DD-r²SCAN in our DFT code: both charges' relaxations, the points of both curves, and the searches for lower electronic states (144 atoms): 282 s on one H100.", "DD-r²SCAN relaxation of the perfect supercell, and band edges in the primitive cell, in our DFT code (144 atoms): 17 s on one H200.", "HISS in our DFT code: both charges' relaxations, the points of both curves, and the searches for lower electronic states (144 atoms): 297 s on one H100.", "HISS relaxation of the perfect supercell, and band edges in the primitive cell, in our DFT code (144 atoms): 49 s on one H200.", "r²SCAN in our DFT code: both charges' relaxations, the points of both curves, and the searches for lower electronic states (144 atoms): 1,076 s on 32 vCPUs (AMD EPYC 9755).", "r²SCAN relaxation of the perfect supercell, and band edges in the primitive cell, in our DFT code (144 atoms): 20 s on 32 vCPUs (AMD EPYC)."]}